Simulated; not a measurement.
{"formula": "Sc3ZrSn2", "space_group": "P-4m2", "property": "magnetic ground state among collinear orders", "method": {"name": "r²SCAN", "program": "dft", "known_error": "On metals with no moment on V to Ni or in an f shell in our tests, it told rightly whether a magnet has a net moment or is an antiferromagnet in 4 of 7, gave moments to 7 of 18 that have no magnetic order, and made weak magnets' moments several times too large. Its competing phases and elements may have used any of our builds. Put on one zero, their energies agreed within 0.13 meV per atom in nine of ten, but about one magnetic run in fifty ended in another state."}, "notes": ["The moments are spins alone, and a site's is that within a sphere whose radius is about 0.4 of its atom's shortest bond.", "A label such as Sc2 counts that element's sites, in the structure's order.", "The values with spin–orbit coupling rest on a further run, with no atom moved and the spins started along c. All the others leave it out.", "r²SCAN can give a metal moments that are too large, or that the real one lacks, and can choose the wrong order."], "caution": "Some of these results are doubtful; see the notes after them.", "values": {"magnetic_order": "antiferromagnetic", "kind_of_order_is_decided_in_this_method": true, "net_moment_μB_per_formula_unit": 0.0, "site_moments_μB": {"Sc2": [0.07, -0.07, 0.0], "Zr": [0.58, -0.58]}, "with_spin_orbit": {"sizes_of_spin_moments_μB": {"Zr": 0.58}}, "without_it_on_the_same_k_points": {"sizes_of_spin_moments_μB": {"Zr": 0.58}}, "list_of_orders": [{"order": "the ground state's order (spins opposed in half of the Zr–Zr pairs at 4.26 Å)", "energy_meV_per_magnetic_atom": -19.6}, {"order": "spins opposed in all of the Zr–Zr pairs at 4.26 Å", "energy_meV_per_magnetic_atom": -17.5}, {"order": "parallel spins (0.3 μB on Sc)", "energy_meV_per_magnetic_atom": 0}]}, "structure": {"cell": {"a": 4.257, "c": 7.885}, "sites": [["Sc", "1a", 0, 0, 0], ["Sc", "2g", 0, 0.5, 0.3379], ["Zr", "1b", 0.5, 0.5, 0], ["Sn", "2g", 0, 0.5, 0.7186]], "relaxed_in": "r²SCAN", "starting_structure": "a calculated one from the Alexandria database"}, "ground_state": {"method": "r²SCAN", "program": "dft", "energy_above_hull_meV_per_atom": 28}, "notes_on_the_results": {"notes": ["By their coarse meshes of k-points, the list's energies can be several meV off.", "Spins are opposed in half of the Zr–Zr pairs at 4.26 Å and in all at 6.02 Å. The spins form alternating (101) layers, 3.7 Å apart.", "This is the lowest state found from 12 collinear starts. The list's distances and energies, per Zr, are from rougher runs with fewer k-points, on the structure relaxed from parallel spins. With the two compared states relaxed and with the full k-points, this state lies 19.6 meV per Zr below parallel spins. The list leaves out further states, from −14.4 up."]}}